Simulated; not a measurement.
{"formula": "CsCaUI6", "space_group": "P-31c", "property": "magnetic ground state among collinear orders", "method": {"name": "r²SCAN+U (U = 1 eV on uranium)", "program": "dft", "known_error": "On oxides and halides of Ce and uranium we have tested it on only two measured magnets, which are too few to give its error."}, "notes": ["The moments are spins alone, and a site's is that within a sphere whose radius is about 0.4 of its atom's shortest bond.", "The values with spin–orbit coupling rest on a further run, with no atom moved and the spins started along c. All the others leave it out. A small change in an actinide's spin doesn't show that the coupling matters little.", "The moments on uranium are the spins alone, without the orbital moment, which opposes the spin and is usually as large or larger. The real moments on uranium, and their order, may be quite different, or they may vanish.", "In our tests on UO₂, CeO₂ and CeF₃, the gap in r²SCAN+U was about 1 to 3 eV too narrow (against the measured gaps in Chen and Kaltsoyannis, J. Phys. Chem. C 126, 11426, 2022; Lukens et al., Chemical Science, 2023; and Itoh et al., Journal of Luminescence, 2009).", "With spin–orbit coupling a gap in r²SCAN+U is usually too narrow, so it needn't be nearer the real one than the gap without."], "caution": "Some of these results are doubtful; see the notes after them.", "structure": {"cell": {"a": 8.12, "c": 17.071}, "sites": [["Cs", "2b", 0, 0, 0], ["Ca", "2c", "1/3", "2/3", 0.25], ["U", "2d", "2/3", "1/3", 0.25], ["I", "12i", -0.0014, 0.3696, 0.6432]], "relaxed_in": "r²SCAN+U (U = 1 eV on uranium)", "starting_structure": "a calculated one from the Alexandria database"}, "values": {"magnetic_order": "ferromagnetic", "kind_of_order_is_decided_in_this_method": false, "net_moment_μB_per_formula_unit": 3.0, "magnetisation_T": 0.072, "site_moments_μB": {"U": 2.87}, "with_spin_orbit": {"sizes_of_spin_moments_μB": {"U": 2.76}, "net_spin_moment_μB_per_formula_unit": 2.9}, "without_it_on_the_same_k_points": {"sizes_of_spin_moments_μB": {"U": 2.87}, "net_spin_moment_μB_per_formula_unit": 3.0}, "list_of_orders": [{"order": "parallel spins", "energy_meV_per_magnetic_atom": 0}, {"order": "spins opposed in none of the U–U pairs at 8.12 Å and all at 9.74 Å", "energy_meV_per_magnetic_atom": 0.0}, {"order": "spins opposed in none of the U–U pairs at 8.12 Å and half at 9.74 Å", "energy_meV_per_magnetic_atom": 0.0}, {"order": "spins opposed in 2/3 of the U–U pairs at 8.12 Å and 1/3 at 9.74 Å", "energy_meV_per_magnetic_atom": 0.1}]}, "ground_state": {"method": "r²SCAN+U", "program": "dft", "energy_above_hull_meV_per_atom": 15}, "notes_on_the_results": {"notes": ["By their coarse meshes of k-points, the list's energies can be several meV off.", "The magnetic order is undecided, since the lowest states are too close to rank with confidence. One of them has opposed spins and no net moment, and the values are for another. The spins lie 8.1 Å or more apart and hardly couple, so they would be paramagnetic at all but the lowest temperatures.", "This is the lowest state found from seven collinear starts. The list's distances and energies, per U, are from rougher runs with fewer k-points, on the structure relaxed from parallel spins. With the full k-points, and relaxed only where that promised a gain, the best other state lies within 0.1 meV per U of it. In the rougher runs, an opposed order at +0.1 meV per U has a gap in r²SCAN+U that is 0.05 eV wider than parallel spins'. The list leaves out further states, from +0.1 up.", "The electrons with a U may settle in several states, and this is the lowest that a search found in this cell.", "The ground state's band edges weren't searched for again with spin–orbit coupling, so its gap with that may be too wide."]}}